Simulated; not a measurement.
{"formula": "Cu2NbV3(PO4)6", "space_group": "P1", "property": "orbital make-up of the electronic states", "method": {"name": "r²SCAN+U (U = 1 eV on V), with Löwdin's projections of the states", "program": "our DFT code", "known_error": "In our tests on eleven compounds of Cr to Ni, VASP's U, which acts on other orbitals than our DFT code's, gave the d states 1 to 9 points more of the valence edge, in one made the lowest empty state another band's, and moved the d states' centre up by up to 0.4 eV and the anion's p down by up to 0.6 in the five where those were compared, while another choice of orbitals often changes a share by 10 to 60% of itself."}, "notes": ["Our DFT code projects the states on free atoms' orbitals, made orthogonal by Löwdin's method, and our own script averages over energy, so counts and shares are approximate.", "A shell's centre is the mean energy of the middle 80% of its filled states, over all its element's atoms, and its marks are the means around their 10% and 90% points. Its count includes its share of the bonds, so a formally empty shell has one too.", "What a shell has below the lowest energy that is counted, as in the 2s bands of N, O and F, is left out, so its count can be short.", "Energies are from the valence-band top, and states are counted down to −12 eV. A shell may have gaps between its marks, so its centre is a mean and needn't be a level. Weight in a distant band can pull a mark far out, and the centre too.", "The U lowers the filled states of the shell that it acts on and raises the empty ones, so these figures depend on its size.", "The shares of the highest filled and the lowest empty state are means over any states that are degenerate with them. Those within 0.3 eV can differ, since a flatter band nearby can outweigh that state.", "The rest of the states lies in shells that aren't named, such as most elements' outer s, or in no orbital, as between the atoms. Most metals' empty p shells aren't projected on, so their neighbours' counts and shares take in part of that weight.", "The remaining notes are on the crystal's structure and ground state.", "r²SCAN binds monovalent Cu in oxides too weakly against divalent Cu and the metal, by about 0.1 eV for each Cu atom in our test against measurement. So it makes Cu₂O unstable against CuO and Cu, though the real one is stable.", "r²SCAN+U can choose the wrong magnetic order, or give one to a crystal that really has none.", "With a U, an order of the d orbitals can distort a crystal far more than it really does."], "caution": "The crystal's structure or ground state is in some doubt; see the notes after the results.", "values": {"filled_shells": {"Cu 3d": {"electrons_per_atom": 9.4, "centre_eV": -2.14, "lower_mark_eV": -4.7, "upper_mark_eV": -1.1}, "Nb 4d": {"electrons_per_atom": 2.5, "centre_eV": -6.49, "lower_mark_eV": -10.3, "upper_mark_eV": -3.5}, "V 3d": {"electrons_per_atom": 3.0, "centre_eV": -2.98, "lower_mark_eV": -7.8, "upper_mark_eV": -0.3}, "P 3p": {"electrons_per_atom": 1.0, "centre_eV": -7.0, "lower_mark_eV": -8.3, "upper_mark_eV": -3.9}, "O 2p": {"electrons_per_atom": 5.0, "centre_eV": -4.83, "lower_mark_eV": -8.4, "upper_mark_eV": -2.4}}, "shares_within_0.3_eV_of_the_valence_band_top_percent": {"V 3d": 48, "Cu 3d": 27, "O 2p": 21, "P 3p": 1, "the rest": 3}, "shares_within_0.3_eV_of_the_conduction_band_bottom_percent": {"Cu 3d": 42, "V 3d": 28, "O 2p": 25, "P 3p": 1, "the rest": 4}, "shares_of_the_highest_filled_state_percent": {"V 3d": 53, "Cu 3d": 21, "O 2p": 21, "P 3p": 1, "the rest": 3}, "shares_of_the_lowest_empty_state_percent": {"V 3d": 42, "Cu 3d": 32, "O 2p": 21, "P 3p": 1, "Nb 4d": 1, "the rest": 3}, "other_spins_edge_below_the_valence_band_top_eV": 1.08, "other_spins_edge_above_the_conduction_band_bottom_eV": 1.78, "top_and_bottom_have_opposite_spins": false}, "structure": {"cell": {"a": 8.585, "b": 8.617, "c": 8.657, "alpha": 90.51, "beta": 119.05, "gamma": 119.74}, "sites": [["Cu", "1a", 0, 0, 0], ["Cu", "1a", 0.0927, 0.7482, 0.4131], ["Nb", "1a", 0.2246, 0.6909, 0.9421], ["V", "1a", 0.2262, 0.2004, 0.4535], ["V", "1a", 0.6447, 0.419, 0.0989], ["V", "1a", 0.6535, 0.9273, 0.6], ["P", "1a", 0.1578, 0.297, 0.7904], ["P", "1a", 0.1582, 0.5259, 0.2832], ["P", "1a", 0.4419, 0.0248, 0.7706], ["P", "1a", 0.4509, 0.1035, 0.2788], ["P", "1a", 0.7239, 0.5938, 0.7828], ["P", "1a", 0.7367, 0.8203, 0.2783], ["O", "1a", 0.1167, 0.4553, 0.7806], ["O", "1a", 0.158, 0.5606, 0.1103], ["O", "1a", 0.1597, 0.2537, 0.6227], ["O", "1a", 0.1757, 0.3637, 0.3126], ["O", "1a", 0.2565, 0.1006, 0.2569], ["O", "1a", 0.278, 0.0113, 0.57], ["O", "1a", 0.2927, 0.8323, 0.7841], ["O", "1a", 0.3318, 0.7147, 0.4509], ["O", "1a", 0.341, 0.9318, 0.1138], ["O", "1a", 0.3706, 0.3756, 0.9789], ["O", "1a", 0.5169, 0.7443, 0.0911], ["O", "1a", 0.5248, 0.1887, 0.9184], ["O", "1a", 0.5352, 0.4205, 0.6146], ["O", "1a", 0.5844, 0.0887, 0.4645], ["O", "1a", 0.5957, 0.2862, 0.2597], ["O", "1a", 0.623, 0.0246, 0.7814], ["O", "1a", 0.7188, 0.8529, 0.4394], ["O", "1a", 0.7318, 0.7771, 0.7713], ["O", "1a", 0.7377, 0.5693, 0.9632], ["O", "1a", 0.7883, 0.6683, 0.2912], ["O", "1a", 0.9117, 0.9928, 0.2745], ["O", "1a", 0.9364, 0.6396, 0.8089], ["O", "1a", 0.9522, 0.4918, 0.2616], ["O", "1a", 0.9798, 0.1241, 0.795]], "relaxed_in": "r²SCAN+U (U = 1 eV on V)", "starting_structure": "a calculated one from the Materials Project"}, "ground_state": {"method": "r²SCAN+U", "program": "our DFT code", "energy_above_hull_meV_per_atom": 23, "magnetic_order": "ferrimagnetic"}, "notes_on_the_results": {"notes": ["The remaining notes are on the crystal's structure and ground state.", "The crystal's relaxation moved far from the starting structure.", "The crystal's relaxation began in space group R3 with 36 atoms in the primitive cell, and didn't keep that symmetry.", "The electrons with a U may settle in several states, and this is the lowest that a search found in this cell.", "The crystal has moments on Cu, which has no U, and in our tests on such compounds so narrow a gap in r²SCAN+U was typically a seventh of HSE06's."]}, "run_times": {"this_property": ["Our DFT code, r²SCAN+U single point with density of states (36 atoms, 80 k-points, 576-point k-mesh for the density of states, spin-polarised): 16 min on 16 vCPUs (AMD EPYC)."]}}